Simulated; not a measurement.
{"formula": "Y6SnGe2S3", "space_group": "C2/m", "property": "plasma frequency and Fermi velocity", "method": {"name": "r²SCAN", "program": "The DFT code and BoltzTraP2 26.3.1", "known_error": "In our tests on 28 metals, its plasma frequencies missed the measured ones by 13% in the median and were mostly too high, most of all in the magnets Fe and FeSn, at 1.7 and 2.6 times the measured."}, "notes": ["BoltzTraP2 interpolated the bands from 1453 irreducible k-points. The sums over the Fermi surface are at 300 K, without spin–orbit coupling. The plasma frequency is Drude's, unscreened. All electrons are taken to have one mean free path λ, which isn't calculated. Correlations that make electrons heavier are left out."], "structure": {"cell": {"a": 17.897, "b": 4.07, "c": 8.245, "beta": 103.36}, "sites": [["Y", "4i", 0.1694, 0, 0.5806], ["Y", "4i", 0.1714, 0, 0.0911], ["Y", "4i", 0.501, 0, 0.2648], ["Sn", "2a", 0, 0, 0], ["Ge", "4i", 0.3337, 0, 0.6662], ["S", "2c", 0, 0, 0.5], ["S", "4i", 0.333, 0, 0.168]], "relaxed_in": "r²SCAN", "starting_structure": "a calculated one from the Alexandria database"}, "values": {"plasma_frequency_eV": 2.27, "rms_fermi_velocity_1e5_m_per_s": 4.65, "resistivity_times_mean_free_path_1e-16_ohm_m2": 48.4, "lowest_plasma_frequency_eV": 1.99, "highest_plasma_frequency_eV": 2.55, "resistivity_times_mean_free_path_along_best_axis_1e-16_ohm_m2": 41.7, "resistivity_times_mean_free_path_along_worst_axis_1e-16_ohm_m2": 62.9}, "ground_state": {"method": "r²SCAN", "program": "dft", "energy_above_hull_meV_per_atom": 72, "magnetic_order": "none"}, "notes_on_the_results": {"notes": ["The plasma frequency is 2.55 eV at 19° from the normal to the bc plane, 2.24 along b and 1.99 at 19° from c, with a root mean square of 2.27. On their own k-mesh, these sums have 0.22 states per eV and atom at the Fermi level.", "The resistivity times λ is 41.7 × 10⁻¹⁶ Ω m² at 12° from [101], 45.3 along b and 62.9 at 25° from c, with a harmonic mean of 48.4."]}, "run_times": {"this_property": ["r²SCAN single point with band energies, 7 runs (12 atoms, 160 k-points): from 13 s (bands at 85 k-points) to 50 s (bands at 1,453 k-points) on 16 vCPUs (AMD EPYC), summing to 2.8 min.", "BoltzTraP2, band interpolation and Boltzmann transport, 4 runs (12 atoms, 7 bands): from 3 s (85 irreducible k-points) to 10 s (1,453 irreducible k-points) on 4 vCPUs (Intel Xeon), summing to 20 s.", "Together these used 46 vCPU-minutes."]}}